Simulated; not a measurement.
{"formula": "CsCrGeTe3", "space_group": "P2_1/m", "property": "refractive index and optical absorption", "method": {"name": "r²SCAN+rVV10 by independent particles, moved to HSE06's gap, without excitons, local fields, phonons or spin–orbit coupling", "program": "dft", "known_error": "We have no test on magnets, and in our tests on 54 other crystals with direct gaps over 1.2 eV, it missed the refractive index measured below the gap by 3% on average."}, "notes": ["In a magnet one shift for all transitions is crude, and those within an ion's own shell, which colour many such crystals, are missing. If p, d or f levels of Te form a band edge, spin–orbit coupling mixes them, which can brighten a weak or forbidden transition, though not one that parity forbids, and can shrink the spread between polarisations.", "Spin–orbit coupling, which is left out, narrows the band gap by an estimated 0.15 eV, and may move the onsets by as much.", "HSE06 can open a false gap in a magnetic chalcogenide, pnictide or intermetallic compound of V, Cr, Fe, Co or Ni that is really a metal, or make a real gap far too wide: in one of our tests three times the measured one.", "The onsets share the error of HSE06's gap. In our tests on 44 magnetic insulators of 3d metals, HSE06 missed the measured gap, mostly an edge of absorption, by 0.7 eV on average, and was usually too wide.", "Coordinates of k are in the reciprocal axes of the conventional cell.", "The remaining notes are on the crystal's structure and ground state.", "Without a U, the gap in r²SCAN+rVV10 of a compound with moments on an open d shell can be several times too narrow.", "With spin–orbit coupling a gap in r²SCAN+rVV10 is usually too narrow, so it needn't be nearer the real one than the gap without.", "r²SCAN+rVV10 can choose the wrong magnetic order, or give one to a crystal that really has none."], "caution": "The crystal's structure or ground state is in some doubt; see the notes after the results.", "structure": {"cell": {"a": 9.442, "b": 4.077, "c": 11.393, "beta": 113.97}, "sites": [["Cs", "2e", 0.2201, 0.25, 0.2659], ["Cr", "2e", 0.6307, 0.25, 0.1567], ["Ge", "2e", 0.1139, 0.25, 0.5477], ["Te", "2e", 0.1502, 0.25, 0.7913], ["Te", "2e", 0.5835, 0.25, 0.9052], ["Te", "2e", 0.6692, 0.25, 0.4156]], "relaxed_in": "r²SCAN+rVV10", "starting_structure": "a calculated one from the Open Quantum Materials Database"}, "values": {"refractive_index_at_long_wavelengths": 3.3, "electronic_permittivity": 10.9, "refractive_index_at_589_nm": 3.18, "refractive_index_at_589_nm_by_polarisation": {"along b": 2.95, "at 10° from c": 3.18, "at 34° from a": 3.59}, "birefringence_at_long_wavelengths": 1.03, "birefringence_at_589_nm": 0.64, "abbe_number": null, "onset_of_direct_absorption_at_1_per_μm_eV": 1.06, "onset_above_band_gap_eV": 0.13, "onset_of_direct_absorption_at_10_per_μm_eV": 1.53, "direct_absorption_at_589_nm_per_μm": 21, "efficiency_of_an_ideal_solar_cell_0.5_μm_thick_by_direct_absorption_percent": 26.7}, "ground_state": {"method": "r²SCAN+rVV10", "program": "dft", "energy_above_hull_meV_per_atom": 14, "magnetic_order": "ferromagnetic", "kind_of_order_is_decided_in_this_method": false}, "notes_on_the_results": {"notes": ["Every transition is moved up by 0.26 eV, which makes the least direct gap 1.03 eV, as in HSE06. The band gap in HSE06 is 0.93 eV, and without phonons nothing is absorbed between the two.", "The transition across r²SCAN+rVV10's least direct gap, at a point near k = (0, 0.09, 0.01), is weak: its Kane energy 2|p|²/m is 0.98 eV, as a mean over polarisations. The first transition at that point whose mean Kane energy is 1 eV or more lies 0.52 eV higher.", "Some polarisation reaches 1 per μm at 1.03 eV, and at 1.35 eV all of them do, a spread of 0.32 eV. The first polarisation lies along b and the last at 11° from c, 90° apart.", "Up to 8 eV, the mean ε₂, smoothed by 0.1 eV, has peaks of 8.8 at 1.7 eV and 11 at 3.4 eV.", "Light of 589 nm lies above the direct gap, so the index there is the real part of a complex one, which we haven't tested and which can change fast with the wavelength. The mean index doesn't rise from 656 nm to 486, where it is 3.36 and 3.33, so it has no Abbe number.", "Sunlight (AM1.5G) offers 51.8 mA/cm² above the band gap of 0.93 eV, of which a film 500 nm thick on a mirror, with no reflection at its front, absorbs 45.4 by direct transitions. With only the radiative loss of a perfect absorber with that gap, a film's efficiency would be 26.7%.", "The remaining notes are on the crystal's structure and ground state.", "The magnetic order is undecided, since the lowest states are too close to rank with confidence.", "The gap depends on the order: in r²SCAN+rVV10 and on the same k-points, another state, with opposed spins and no net moment, has a gap that is 0.07 eV wider."]}, "run_times": {"this_property": ["HSE06 single point with band energies, 2 runs (12 atoms, 18 k-points, bands at 11 k-points, spin-polarised): 63 to 98 s each on 16 vCPUs (Intel Xeon).", "PBEsol+U single point, 6 runs (12 atoms, 8 k-points, spin-polarised): 9 to 18 s each on 4 vCPUs (Intel Xeon), summing to 89 s.", "PBEsol+U search for the lowest filling of the orbitals (12 atoms, 8 k-points, spin-polarised, light settings): 2.5 min on 4 vCPUs (Intel Xeon).", "r²SCAN+rVV10 single point with independent-particle optics (12 atoms, 120 k-points, 60-point k-mesh for the optics, 167 bands, k·p interpolation between the k-points, spin-polarised): 70 s on 16 vCPUs (Intel Xeon).", "r²SCAN+rVV10 single point with independent-particle optics (12 atoms, 120 k-points, 1 k-point for the optics, 31 empty bands, spin-polarised): 1.8 min on 16 vCPUs (Intel Xeon).", "Together these used 1.8 vCPU-hours."]}}